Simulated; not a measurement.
{"what": "The passage of one Cu atom through monolayer 1T-HfSe₂ with two Se vacancies, one in each face and as close as they can be.", "series": ["Metals through monolayer 1T-HfSe₂ with two Se vacancies, one in each face and as close as they can be (the metal changes)", "Cu through openings in monolayer 1T-HfSe₂ (the opening changes)", "Cu through sheets with two chalcogen vacancies, one in each face and as close as they can be (the sheet changes)"], "method": "Plane-wave PAW DFT in our DFT code, with a smooth cutoff about 450 eV, Gaussian smearing of 0.01 eV, a dipole correction and a search for lower electronic states at each minimum and top. Structures, and every value that names no other method, are from r²SCAN+rVV10 on Γ alone, at its own lattice constant. The values of HSE06+rVV10, rev-vdW-DF2, RPBE are single points at those structures, and not their own minima or saddles. HSE06's rVV10 has our DFT code's own fitted damping. RPBE has no dispersion. Each value under energies includes the change that r²SCAN+rVV10 gave on a Γ-centred 3×3 k-mesh. The periodic cell is neutral, with one guest, and the sheet free-standing, with no substrate, metal film or field. Energies are static, with no zero-point or thermal terms, and with collinear spin and no spin–orbit coupling.", "search": "The learned potential PET-MAD-S 1.6 proposed the structures: it dropped the atom on up to ten spots of each face (or of one, where they're alike) and put it at 16 random places in the sheet, all within 3.5 Å of the defect's middle, and relaxed 4 ways through, of which 1 had its minima relaxed in DFT. The minima and tops given here were then relaxed in r²SCAN+rVV10, with every atom free and the cell fixed, the tops by a climbing elastic band. The atom was also dropped into the widest channel in r²SCAN+rVV10 itself. The path is the lowest over all those hops, which may be joined through copies by symmetry. Hops that looked far lower than the highest weren't climbed. No path was tried on which the atom stays behind in place of one of the sheet's, so a lower route may exist.", "lab_check": "The barriers are unchecked, as we found no measured one for a metal's passage through a known opening. Against related measurements, mostly on supported sheets or bulk crystals, r²SCAN+rVV10 missed two of our marks. Taking a top under the free atom's energy plus 0.3 eV as passable, it gave 4 of 5 reported outcomes (3 of them inferred with DFT's help), but not the only one that was blocked, Au at bilayer silica. For K on graphene it gave a binding 46% (0.46 eV) stronger, and a height just over 7% lower, than those on graphite, against marks of 25% and 7%. It met our marks on 6 bond lengths in graphene's holes (1.2% off on average; 4 are EXAFS fits of N-doped carbon powders) and on adatoms' sites and magnetism (5 of 6 right, but not Co's site).", "known_errors": "The search can miss a lower path or minimum. A second one, with other random starts and twice the effort, moved 5 of 58 random cases' barriers by over 0.1 eV: one down by 0.4 eV (53%), and four up by 8 to 14%. Another learned potential led DFT to a barrier over 0.1 eV lower in 2 of 27 (by 4 to 5%), and to such a deeper minimum in 1 of 28 (by 7% of its binding). Cells about twice as large moved 10 barriers by 0.05 eV on average (1.5% of their mean, but 45% of the smallest), and their binding energies by up to 7%, though the cases that depend most on the k-mesh weren't among them. In 4 cases VASP, on the same structures, differed by up to 0.02 eV in the barrier (at most 8%) and up to 0.13 eV in the binding energy (29% of that one).", "definitions": "A minimum counts if the guest has pulled none of the sheet's atoms from its place and lies within 4.3 Å of the defect's axis, or else only where no other was found. A landing is the lowest such one that an atom dropped from that side relaxed into, which can lie within the sheet, or at which the proposed paths stopped at over 2.1 Å from the middle on that side, if the way from there has the same top. A barrier is the path's top over that landing, so it leaves out the energy to get away again afterwards. The binding energy is the free atom's and the empty sheet's, less that of the deepest minimum that counts, which needn't lie on the path. A height is over the sheet's middle plane, as that lies about the atom. The solid metal is fcc Cu.", "empty_sheet": {"cell": "Hf16Se30", "unstrained_lattice_constant_A": 3.755, "faces_are_alike": true, "widest_straight_channel_radius_to_the_nuclei_A": 2.28, "cell_moment_muB": {"r²SCAN+rVV10": 2.0, "HSE06+rVV10": 2.0, "rev-vdW-DF2": 2.0, "RPBE": 2.0}, "about_the_moments": "On the finer k-mesh r²SCAN+rVV10 gives the cell 1.78 μB, so these moments, and the splitting of any levels, come partly from the coarser one.", "highest_filled_and_lowest_empty_level_from_the_upper_vacuum_eV": {"r²SCAN+rVV10": [-4.89, -4.8], "HSE06+rVV10": [-4.94, -4.68]}, "about": "This is the lowest form that was found from starts near the plain cut. One whose atoms have hopped to other sites could be lower.", "largest_move_as_the_opening_relaxed_A": 0.4}, "free_atom_moment_muB": {"r²SCAN+rVV10": 1.0, "HSE06+rVV10": 1.0, "rev-vdW-DF2": 1.0, "RPBE": 1.0}, "outcome": "In r²SCAN+rVV10 the opening holds the atom 1.1 eV more tightly than the perfect sheet does, so getting away costs more than passing.", "energies": {"barrier_from_above_eV": {"r²SCAN+rVV10": 0.72, "HSE06+rVV10": 0.69, "rev-vdW-DF2": 0.51, "RPBE": 0.66}, "binding_energy_eV": {"r²SCAN+rVV10": 4.0, "HSE06+rVV10": 3.43, "rev-vdW-DF2": 3.54, "RPBE": 2.93}, "top_over_the_free_atom_eV": {"r²SCAN+rVV10": -3.28, "HSE06+rVV10": -2.74, "rev-vdW-DF2": -3.03, "RPBE": -2.27}, "deepest_minimum_over_the_solid_metal_eV": {"r²SCAN+rVV10": 0.13}, "top_over_the_solid_metal_eV": {"r²SCAN+rVV10": 0.85}, "deepest_minimum_over_an_adatom_on_the_perfect_sheet_eV": {"r²SCAN+rVV10": -1.13, "HSE06+rVV10": -1.0, "rev-vdW-DF2": -1.01, "RPBE": -0.94}, "top_over_an_adatom_on_the_perfect_sheet_eV": {"r²SCAN+rVV10": -0.41, "HSE06+rVV10": -0.31, "rev-vdW-DF2": -0.49, "RPBE": -0.28}}, "agreement": {"barrier_from_above": "The 4 functionals span 0.21 eV (29% of r²SCAN+rVV10's value), and agree on the sign.", "binding_energy": "The 4 functionals span 1.07 eV (27% of r²SCAN+rVV10's value), and agree on the sign.", "top_over_the_free_atom": "The 4 functionals span 1.01 eV (31% of r²SCAN+rVV10's value), and agree on the sign."}, "rates": {"about": "log₁₀ of the passages a second of an atom at the upper landing, by Arrhenius's law with an assumed, and not calculated, attempt frequency of 10¹³ per second. It leaves out getting away on the far side, and the atom's leaving by easier ways.", "at_100_C": {"r²SCAN+rVV10": 3.3, "HSE06+rVV10": 3.7, "rev-vdW-DF2": 6.1, "RPBE": 4.1, "spread_in_decades": 2.8}, "at_400_C": {"r²SCAN+rVV10": 7.6, "HSE06+rVV10": 7.8, "rev-vdW-DF2": 9.2, "RPBE": 8.1, "spread_in_decades": 1.6}}, "landing_from_above": {"height_A": 0.98, "nearest_neighbours_A": {"Se": [2.4, 2.4], "Hf": [2.58, 2.58, 2.94]}, "guest_hirshfeld_moment_muB": 0.01, "guest_bader_charge_e": -0.49, "largest_move_of_a_sheet_atom_A": 0.14, "cell_moment_muB": {"r²SCAN+rVV10": 1.0, "HSE06+rVV10": 1.0, "rev-vdW-DF2": 1.0, "RPBE": 1.0}, "highest_filled_and_lowest_empty_level_from_the_upper_vacuum_eV": {"r²SCAN+rVV10": [-4.89, -4.79], "HSE06+rVV10": [-4.92, -4.67]}}, "top_of_the_path": {"height_A": -0.4, "nearest_neighbours_A": {"Hf": [2.57, 2.57, 2.65]}, "guest_hirshfeld_moment_muB": 0.01, "guest_bader_charge_e": -0.52, "largest_move_of_a_sheet_atom_A": 0.14, "cell_moment_muB": {"r²SCAN+rVV10": 1.0, "HSE06+rVV10": 1.0, "rev-vdW-DF2": 1.0, "RPBE": 1.0}, "about_the_moments": "On the finer k-mesh r²SCAN+rVV10 gives the cell 0.76 μB, so these moments, and the splitting of any levels, come partly from the coarser one.", "highest_filled_and_lowest_empty_level_from_the_upper_vacuum_eV": {"r²SCAN+rVV10": [-4.97, -4.81], "HSE06+rVV10": [-5.01, -4.69]}, "energy_of_bending_the_sheet_alone_eV": 0.1}, "path": {"about": "From above to below, in r²SCAN+rVV10, without the finer mesh. Energies count from the landing from above, and the images' include the smearing's entropy.", "steps": [{"minimum_eV": 0.0, "height_A": 0.98, "nearest_neighbours_A": {"Se": [2.4, 2.4], "Hf": [2.58, 2.58, 2.94]}}, {"hop": "climbed", "top_eV": 0.64, "images_height_A": [0.98, 0.47, -0.4, -1.01, -1.36, -1.29, -1.12, -0.99], "images_eV": [0.0, 0.19, 0.64, 0.36, 0.21, 0.24, 0.09, 0.0], "images_cell_moment_muB": [1.0, 1.0, 1.0, 1.0, 1.0, 1.0, 1.0, 1.0]}, {"minimum_eV": 0.0, "height_A": -0.98, "nearest_neighbours_A": {"Se": [2.4, 2.4], "Hf": [2.58, 2.58, 2.94]}}], "crosses_this_far_from_the_axis_A": 1.0}, "structures": {"about": "Cartesian positions in Å, from r²SCAN+rVV10, of the guest and of 24 of the sheet's atoms about its way.", "cell": [[15.019, 0.0, 0.0], [-7.51, 13.007, 0.0], [0.0, 0.0, 17.0]], "empty": ["Hf -1.10 1.91 0.00", "Hf -2.87 4.96 0.00", "Se -0.92 3.84 1.60", "Se -2.86 2.72 -1.60", "Hf 2.87 -4.96 0.00", "Hf 1.10 -1.91 0.00", "Se 2.86 -2.72 1.60", "Se 0.92 -3.84 -1.60", "Hf 3.10 1.79 -0.24", "Se 4.64 0.57 1.47", "Se 2.68 -0.51 -1.49", "Hf 0.95 4.90 -0.06", "Se 2.81 3.73 1.47", "Se 0.90 2.58 -1.49", "Hf 4.72 -1.63 -0.06", "Se -4.85 -2.80 1.69", "Hf -4.72 1.63 0.06", "Se -2.68 0.51 1.49", "Se -4.64 -0.57 -1.47", "Hf -0.95 -4.90 0.06", "Se 0.95 -5.95 1.60", "Hf -3.10 -1.79 0.24", "Se -0.90 -2.58 1.49", "Se -2.81 -3.73 -1.48"], "landing_from_above": ["Cu -0.62 -0.36 1.01", "Hf -1.04 1.96 -0.04", "Hf -2.88 4.97 -0.02", "Se -0.92 3.86 1.59", "Se -2.90 2.73 -1.60", "Hf 2.86 -4.98 -0.02", "Hf 1.18 -1.88 -0.04", "Se 2.89 -2.72 1.59", "Se 0.91 -3.87 -1.60", "Hf 3.01 1.74 -0.24", "Se 4.61 0.56 1.47", "Se 2.74 -0.54 -1.57", "Hf 0.95 4.94 -0.07", "Se 2.79 3.71 1.47", "Se 0.90 2.65 -1.57", "Hf 4.75 -1.64 -0.07", "Se -4.85 -2.80 1.74", "Hf -4.73 1.65 0.04", "Se -2.75 0.58 1.58", "Se -4.61 -0.58 -1.44", "Hf -0.93 -4.92 0.04", "Se 0.96 -5.95 1.60", "Hf -3.09 -1.79 0.30", "Se -0.87 -2.67 1.58", "Se -2.80 -3.71 -1.44"], "top_of_the_path": ["Cu -0.88 -0.51 -0.40", "Hf -1.15 2.02 -0.07", "Hf -2.87 4.99 0.01", "Se -0.93 3.89 1.62", "Se -2.95 2.78 -1.64", "Hf 2.88 -4.98 0.01", "Hf 1.18 -2.01 -0.07", "Se 2.90 -2.75 1.62", "Se 0.94 -3.94 -1.64", "Hf 3.09 1.79 -0.26", "Se 4.62 0.57 1.48", "Se 2.71 -0.52 -1.50", "Hf 0.95 4.92 -0.05", "Se 2.81 3.71 1.48", "Se 0.91 2.61 -1.50", "Hf 4.74 -1.64 -0.05", "Se -4.87 -2.81 1.71", "Hf -4.74 1.64 0.03", "Se -2.70 0.56 1.47", "Se -4.65 -0.57 -1.47", "Hf -0.94 -4.92 0.03", "Se 0.95 -5.95 1.60", "Hf -3.10 -1.79 0.24", "Se -0.86 -2.62 1.47", "Se -2.82 -3.74 -1.47"]}, "run_times": ["relaxation with r²SCAN+rVV10 in our DFT code (3 atoms): 8 s on 8 vCPUs (AMD EPYC).", "starting structures, relaxed by the learned potential PET-MAD-S 1.6 (46 atoms): 51 s on 4 vCPUs (AMD EPYC).", "r²SCAN+rVV10 relaxations in our DFT code, with searches for lower electronic states, 22 runs (46 to 47 atoms): 114 to 891 s each on 16 vCPUs (AMD EPYC, Intel Xeon).", "a search for resting places and paths, by the learned potential PET-MAD-S 1.6 (47 atoms): 185 s on 8 vCPUs (AMD EPYC).", "r²SCAN+rVV10 climbing elastic band in our DFT code, with a search for lower electronic states at its top (47 atoms): 517 s on 16 vCPUs (AMD EPYC).", "single points in our DFT code, with searches for lower electronic states, by r²SCAN+rVV10, rev-vdW-DF2, RPBE, 4 runs (1 to 47 atoms): 31 to 837 s each on 16 vCPUs (AMD EPYC).", "HSE06+rVV10 single point in our DFT code, started from r²SCAN+rVV10's, with searches for lower electronic states, 4 runs (1 to 47 atoms): 22 to 59 s each on one H200.", "single points in our DFT code, with searches for lower electronic states, by r²SCAN+rVV10 (46 atoms): 174 s on 16 vCPUs (AMD EPYC).", "r²SCAN+rVV10 relaxation of the solid metal in our DFT code (1 atoms): 8 s on 8 vCPUs (AMD EPYC)."]}